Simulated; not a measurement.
{"formula": "YMgAl", "space_group": "P-62m", "property": "orbital make-up of the electronic states", "method": {"name": "r²SCAN, with Löwdin's projections of the states", "program": "our DFT code", "known_error": "In our tests on 61 crystals, our DFT code and VASP agreed within 0.05 eV on a centre and 1 point on a share nine times in ten, but another choice of orbitals often changes a share by 10 to 60% of itself, and typically moves a centre by 0.1 eV, or by 0.3 for an early metal's d and 0.7 for a metal's p."}, "notes": ["Our DFT code projects the states on free atoms' orbitals, made orthogonal by Löwdin's method, and our own script averages over energy, so counts and shares are approximate.", "A shell's centre is the mean energy of the middle 80% of its filled states, over all its element's atoms, and its marks are the means around their 10% and 90% points. Its count includes its share of the bonds, so a formally empty shell has one too.", "Energies are from the Fermi level, and states are counted down to −17 eV. A shell may have gaps between its marks, so its centre is a mean and needn't be a level. Weight in a distant band can pull a mark far out, and the centre too.", "Densities of states are of both spins, and are converged to about 5%, except beside narrow peaks and in dips. Those at the Fermi level are averaged over about 0.1 eV, so beside a steep edge they take in its tail.", "The rest of the states lies in shells that aren't named, such as most elements' outer s, or in no orbital, as between the atoms. Most metals' empty p shells aren't projected on, so their neighbours' counts and shares take in part of that weight.", "The d shell of Y is wide enough to take in part of the neighbours' states, so its weight in the filled states and at the Fermi level can be too high."], "caution": "The crystal's structure or ground state is in some doubt; see the notes after the results.", "structure": {"cell": {"a": 7.362, "c": 4.551}, "sites": [["Y", "3f", 0.4333, 0, 0], ["Mg", "3g", 0.7591, 0, 0.5], ["Al", "1a", 0, 0, 0], ["Al", "2d", "1/3", "2/3", 0.5]], "relaxed_in": "r²SCAN", "starting_structure": "a calculated one from the Materials Project"}, "values": {"filled_shells": {"Y 4d": {"electrons_per_atom": 2.2, "centre_eV": -1.69, "lower_mark_eV": -4.6, "upper_mark_eV": -0.5}, "Al 3p": {"electrons_per_atom": 3.0, "centre_eV": -1.83, "lower_mark_eV": -4.0, "upper_mark_eV": -0.6}}, "states_at_the_fermi_level_per_eV_per_atom": 0.16, "mean_states_per_eV_per_atom_in_ranges_from_the_fermi_level": {"−1.5 to 0 eV": 0.66, "−0.3 to 0 eV": 0.15, "0 to 0.3 eV": 0.33, "0 to 1.5 eV": 0.68}, "shares_at_the_fermi_level_percent": {"Y 4d": 63, "Al 3p": 22, "the rest": 15}, "states_at_the_fermi_level_per_eV_per_atom_of_its_element": {"Y 4d": 0.3, "Al 3p": 0.11}}, "ground_state": {"method": "r²SCAN", "program": "our DFT code", "energy_above_hull_meV_per_atom": 0, "magnetic_order": "none"}, "notes_on_the_results": {"notes": ["Within 1.5 eV of the Fermi level the density of states, per eV and atom and averaged over about 0.1 eV, is highest (1.04) at −0.85 eV. It stays above half of that from −1.73 to −0.53 eV. Within 1.5 eV of the Fermi level it is lowest (0.12) at −0.10 eV.", "The remaining notes are on the crystal's structure and ground state.", "Learned potentials relaxed some other structures of this formula and put them higher, and DFT didn't calculate them, so one may still be lower."]}, "run_times": {"this_property": ["Our DFT code, r²SCAN single point with density of states (9 atoms, 288 k-points, 1,815-point k-mesh for the density of states): 29 s on 16 vCPUs (Intel Xeon)."]}}